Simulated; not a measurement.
{"formula": "Ti3IrO", "space_group": "I4/mcm", "property": "shifts of the vibrations at Γ with pressure", "method": {"name": "harmonic modes at Γ, from force constants by displacements in r²SCAN, in cells with 2% less and more volume, with the shape and atoms relaxed, in the same magnetic order", "program": "The DFT code, with our own scripts for the modes and their slopes", "known_error": "In our only test on a metal, Sb, the slope was nearly twice the measured one, while in 14 insulators without moments, half of 62 measured slopes, all under 10 cm⁻¹ per GPa, were met within 0.4."}, "notes": ["A Grüneisen parameter is −d ln ν/d ln V, and a slope is that times the frequency over the bulk modulus, both at zero pressure and 0 K.", "Under 50 cm⁻¹ neither a Grüneisen parameter nor a slope counts as a value, since a small error in the forces can change them much.", "In our tests, two codes' Grüneisen parameters differed by up to 0.15 for lines above 170 cm⁻¹, and mostly by up to 0.4 for those from 90 to 150, and none under 90 was compared. For a line near 90 cm⁻¹ that pressure softens fast, they were −5.9 and −4.4.", "In our tests on 20 non-magnetic metals in r²SCAN, 1.5 times the k-points along each axis changed the highest line's Grüneisen parameter by 3% or less in 18, and by 10 and 14% in the other two.", "The magnetic order lowers the symmetry, and so splits some lines. Their means are given.", "The k-points can move a metal's low modes far: in our tests a denser mesh raised one by half in one metal, and made a large imaginary one real in another.", "The values leave out spin–orbit coupling."], "caution": "Some of these results are doubtful; see the notes after them.", "structure": {"cell": {"a": 5.68, "c": 8.329}, "sites": [["Ti", "4a", 0, 0, 0.25], ["Ti", "8h", 0.1969, 0.6969, 0], ["Ir", "4b", 0, 0.5, 0.25], ["O", "4c", 0, 0, 0]], "relaxed_in": "r²SCAN", "starting_structure": "a calculated one from the Open Quantum Materials Database"}, "values": {"highest_mode_slope_cm-1_per_GPa": 6.6, "highest_mode_gruneisen_parameter": 2.4, "least_gruneisen_parameter_of_modes_from_50_cm-1": 0.61, "modes": [{"frequency_cm-1": 3, "symmetry": "Eg", "allowed_in": "Raman", "gruneisen_parameter": null, "slope_cm-1_per_GPa": null, "kinetic_energy_and_motion": "Ti 100%"}, {"frequency_cm-1": 91, "symmetry": "Eg", "allowed_in": "Raman", "gruneisen_parameter": 1.8, "slope_cm-1_per_GPa": 0.8, "kinetic_energy_and_motion": "Ir 100%"}, {"frequency_cm-1": 113, "symmetry": "Eu", "allowed_in": "infrared", "gruneisen_parameter": 3.6, "slope_cm-1_per_GPa": 2.0, "kinetic_energy_and_motion": "Ti 66%, Ir 32%"}, {"frequency_cm-1": 124, "symmetry": "B2g", "allowed_in": "Raman", "gruneisen_parameter": 1.8, "slope_cm-1_per_GPa": 1.1, "kinetic_energy_and_motion": "Ir 100%"}, {"frequency_cm-1": 130, "symmetry": "A2u", "allowed_in": "infrared", "gruneisen_parameter": 2.6, "slope_cm-1_per_GPa": 1.6, "kinetic_energy_and_motion": "Ti 52%, Ir 45%"}, {"frequency_cm-1": 163, "symmetry": "Eu", "allowed_in": "infrared", "gruneisen_parameter": 1.7, "slope_cm-1_per_GPa": 1.3, "kinetic_energy_and_motion": "Ti 83%"}, {"frequency_cm-1": 197, "symmetry": "A1g", "allowed_in": "Raman", "gruneisen_parameter": 0.61, "slope_cm-1_per_GPa": 0.6, "kinetic_energy_and_motion": "Ti 100%"}, {"frequency_cm-1": 208, "symmetry": "B1u", "allowed_in": "neither Raman nor infrared", "gruneisen_parameter": 1.09, "slope_cm-1_per_GPa": 1.1, "kinetic_energy_and_motion": "Ti 100%"}, {"frequency_cm-1": 235, "symmetry": "Eg", "allowed_in": "Raman", "gruneisen_parameter": 1.82, "slope_cm-1_per_GPa": 2.1, "kinetic_energy_and_motion": "Ti 100%"}, {"frequency_cm-1": 244, "symmetry": "B1g", "allowed_in": "Raman", "gruneisen_parameter": 3.34, "slope_cm-1_per_GPa": 3.9, "kinetic_energy_and_motion": "Ti 100%"}, {"frequency_cm-1": 270, "symmetry": "A2g", "allowed_in": "neither Raman nor infrared", "gruneisen_parameter": 2.05, "slope_cm-1_per_GPa": 2.7, "kinetic_energy_and_motion": "Ti 100%"}, {"frequency_cm-1": 295, "symmetry": "Eu", "allowed_in": "infrared", "gruneisen_parameter": 0.9, "slope_cm-1_per_GPa": 1.3, "kinetic_energy_and_motion": "Ti 84%, O 16%"}, {"frequency_cm-1": 303, "symmetry": "A2u", "allowed_in": "infrared", "gruneisen_parameter": 0.98, "slope_cm-1_per_GPa": 1.4, "kinetic_energy_and_motion": "Ti 83%, O 17%"}, {"frequency_cm-1": 319, "symmetry": "B2g", "allowed_in": "Raman", "gruneisen_parameter": 1.07, "slope_cm-1_per_GPa": 1.6, "kinetic_energy_and_motion": "Ti 100%"}, {"frequency_cm-1": 407, "symmetry": "A2g", "allowed_in": "neither Raman nor infrared", "gruneisen_parameter": 1.79, "slope_cm-1_per_GPa": 3.5, "kinetic_energy_and_motion": "Ti 100%"}, {"frequency_cm-1": 490, "symmetry": "A1u", "allowed_in": "neither Raman nor infrared", "gruneisen_parameter": 1.95, "slope_cm-1_per_GPa": 4.6, "kinetic_energy_and_motion": "O 100%; stretches Ti–O"}, {"frequency_cm-1": 536, "symmetry": "Eu", "allowed_in": "infrared", "gruneisen_parameter": 2.17, "slope_cm-1_per_GPa": 5.6, "kinetic_energy_and_motion": "O 95%; stretches Ti–O"}, {"frequency_cm-1": 537, "symmetry": "A2u", "allowed_in": "infrared", "gruneisen_parameter": 1.97, "slope_cm-1_per_GPa": 5.1, "kinetic_energy_and_motion": "O 76%, Ti 24%; stretches Ti–O"}, {"frequency_cm-1": 573, "symmetry": "Eu", "allowed_in": "infrared", "gruneisen_parameter": 2.4, "slope_cm-1_per_GPa": 6.6, "kinetic_energy_and_motion": "O 79%, Ti 21%; stretches Ti–O"}], "bulk_modulus_GPa": 208, "percent_change_of_axes_for_1_percent_of_volume": {"a": 0.34, "c": 0.32}}, "ground_state": {"method": "r²SCAN", "program": "dft", "energy_above_hull_meV_per_atom": 6, "magnetic_order": "antiferromagnetic", "kind_of_order_is_decided_in_this_method": false}, "notes_on_the_results": {"notes": ["In frozen waves, with the same functional and other k-points, the mode nearest to the one at 3 cm⁻¹ lies at 26i, so that frequency is doubtful.", "The line at 3 cm⁻¹ would turn imaginary within the range of volume, so its slope holds only close to the relaxed crystal.", "If it's really a metal, free electrons largely hide the infrared lines.", "The lowest frequency is too near zero to tell whether the crystal would distort, since for such a vibration a real one under 20 cm⁻¹ can't be told from an imaginary one.", "Its harmonic spectrum, by frozen waves, has a mode of 29i cm⁻¹ at Γ, so the crystal may distort at 0 K, and all of this is for the undistorted structure. r²SCAN can invent an imaginary mode in a magnetic metal: in our test it gave a stable ferromagnet (hcp Co) a large one, in two programs.", "The remaining notes are on the crystal's structure and ground state.", "Another structure of this formula, one from OQMD in space group Cmcm, lies 6 meV per atom below the crystal.", "The magnetic order is undecided, since the lowest states are too close to rank with confidence. Only some starts reach its moments, and DFT often gives such a metal moments that the real one lacks, so this one's may not be real."]}, "run_times": {"this_property": ["r²SCAN relaxation in a fixed cell, 6 runs (20 atoms, 360 k-points, spin-polarised): from 35 s (1 step) to 2.1 min (2 steps) on 16 vCPUs (AMD EPYC), summing to 9.5 min.", "r²SCAN finite-difference Γ-point phonons with their ground state, 3 runs (20 atoms, 360 k-points, spin-polarised): 85 min to 2.1 h each on 16 vCPUs (Intel Xeon), summing to 5.2 h.", "Together these used 85 vCPU-hours."]}}